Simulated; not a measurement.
{"series": "Binding of L, with a charge of −1, to give Sc(III) with 1 × L, at a net charge of +2", "what_changes": "the ligand L", "about": "These values are gathered from the members' own records, and the series may have further members that aren't given here. A pair of members is compared in the methods that have both. The methods disagree on it if two put it in opposite orders, each by more than any stated margin, and it's otherwise too close to tell if one is within that margin. Signs are counted likewise. A percentage is null where the mean size is within the margin. Agreement between methods doesn't show that they're right.", "quantities": [{"quantity": "log₁₀ K of binding, with 12 outer waters", "methods_and_checks": ["Single points in def2-TZVPD and SMD water, with any CCSD(T) in a local approximation (DLPNO) and near its basis limit, on B3LYP-D4's structures and vibrations of the lowest forms that a learned potential proposed, at 25 °C. Any CCSD(T) has ωB97M-V's outer waters. All methods share their arrangements, which scatter by about 6 kJ/mol a solute, so small differences between members may be chance. Against 553 binding constants that were measured, or follow from measured constants, ωB97M-V's values with 12 outer waters were 2.5 powers of ten off on average (50% of their mean size), with a mean error of +1.8. The other methods' average misses were: PBE0-D3(BJ) 3.3, r²SCAN-D4 2.9, CCSD(T) 2.5 (on 131). Between like-charged cases that differ only in the ion or the ligand, the 2741 changes were off by 67% of their measured mean size, and 92% of the 1754 of a power of ten or more had the right sign. Within one oxidation state, the 2708 changes were off by 67% of their measured mean size, and 92% of the 1736 of a power of ten or more had the right sign. The check of ωB97M-V, whose marks were 2 powers of ten, 50% and 85%, was missed."], "members": [{"member": "acetylacetonate, as C₅H₇O₂⁻", "note": "[Sc(H₂O)₇]³⁺ + C₅H₇O₂⁻ ⇌ [Sc(C₅H₇O₂)(H₂O)₅]²⁺ + 2 H₂O.", "ωB97M-V": 10.6, "PBE0-D3(BJ)": 11.3, "r²SCAN-D4": 10.7}, {"member": "bromide, as Br⁻", "note": "[Sc(H₂O)₇]³⁺ + Br⁻ ⇌ [ScBr(H₂O)₅]²⁺ + 2 H₂O. Its record lists a doubt.", "ωB97M-V": 0.3, "PBE0-D3(BJ)": 3.1, "r²SCAN-D4": 0.9, "CCSD(T)": 2.3}, {"member": "chloride, as Cl⁻", "note": "[Sc(H₂O)₇]³⁺ + Cl⁻ ⇌ [ScCl(H₂O)₅]²⁺ + 2 H₂O.", "ωB97M-V": -2.4, "PBE0-D3(BJ)": -0.5, "r²SCAN-D4": -2.0, "CCSD(T)": -0.4}, {"member": "fluoride, as F⁻", "note": "[Sc(H₂O)₇]³⁺ + F⁻ ⇌ [ScF(H₂O)₅]²⁺ + 2 H₂O.", "ωB97M-V": 5.4, "PBE0-D3(BJ)": 7.9, "r²SCAN-D4": 5.7, "CCSD(T)": 7.4}, {"member": "glycinate, as C₂H₄NO₂⁻", "note": "[Sc(H₂O)₇]³⁺ + C₂H₄NO₂⁻ ⇌ [Sc(C₂H₅NO₂)(OH)(H₂O)₄]²⁺ + 2 H₂O.", "ωB97M-V": 8.0, "PBE0-D3(BJ)": 8.6, "r²SCAN-D4": 8.5, "CCSD(T)": 8.8}, {"member": "nitrate, as NO₃⁻", "note": "[Sc(H₂O)₇]³⁺ + NO₃⁻ ⇌ [Sc(NO₃)(H₂O)₅]²⁺ + 2 H₂O. Its record lists a doubt.", "ωB97M-V": 3.0, "PBE0-D3(BJ)": 4.7, "r²SCAN-D4": 4.0, "CCSD(T)": 4.9}, {"member": "peroxide, as HO₂⁻", "note": "[Sc(H₂O)₇]³⁺ + HO₂⁻ ⇌ [Sc(HO₂)(H₂O)₅]²⁺ + 2 H₂O.", "ωB97M-V": 9.1, "PBE0-D3(BJ)": 10.8, "r²SCAN-D4": 9.9, "CCSD(T)": 10.7}, {"member": "phosphate, as H₂PO₄⁻", "note": "[Sc(H₂O)₇]³⁺ + H₂PO₄⁻ ⇌ [Sc(H₂PO₄)(H₂O)₅]²⁺ + 2 H₂O.", "ωB97M-V": 3.8, "PBE0-D3(BJ)": 6.5, "r²SCAN-D4": 3.7, "CCSD(T)": 4.5}, {"member": "silicate, as H₃SiO₄⁻", "note": "[Sc(H₂O)₇]³⁺ + H₃SiO₄⁻ ⇌ [Sc(H₃SiO₄)(H₂O)₅]²⁺ + 2 H₂O.", "ωB97M-V": 7.5, "PBE0-D3(BJ)": 9.2, "r²SCAN-D4": 6.5, "CCSD(T)": 8.5}], "agreement": {"margin": 0.5, "all methods": {"on_each_member's_sign": {"agree": 7, "disagree": 0, "too_close_to_tell": 2}, "on_each_pair's_order": {"agree": 33, "disagree": 1, "too_close_to_tell": 2}}, "PBE0-D3(BJ) against ωB97M-V": {"on_each_member's_sign": {"agree": 7, "disagree": 0, "too_close_to_tell": 2}, "on_each_pair's_order": {"agree": 34, "disagree": 0, "too_close_to_tell": 2}, "mean_difference": 1.81, "mean_absolute_difference_as_percent_of_the_mean_size": 32.5, "mean_absolute_difference_in_changes_between_members_as_percent_of_their_mean_size": 18.0}, "r²SCAN-D4 against ωB97M-V": {"on_each_member's_sign": {"agree": 8, "disagree": 0, "too_close_to_tell": 1}, "on_each_pair's_order": {"agree": 34, "disagree": 0, "too_close_to_tell": 2}, "mean_difference": 0.289, "mean_absolute_difference_as_percent_of_the_mean_size": 9.6, "mean_absolute_difference_in_changes_between_members_as_percent_of_their_mean_size": 12.9}, "CCSD(T) against ωB97M-V": {"on_each_member's_sign": {"agree": 6, "disagree": 0, "too_close_to_tell": 2}, "on_each_pair's_order": {"agree": 26, "disagree": 0, "too_close_to_tell": 2}, "mean_difference": 1.5, "mean_absolute_difference_as_percent_of_the_mean_size": 30.4, "mean_absolute_difference_in_changes_between_members_as_percent_of_their_mean_size": 13.7}}}, {"quantity": "log₁₀ K of binding, with no outer waters", "methods_and_checks": ["Single points in def2-TZVPD and SMD water, with any CCSD(T) in a local approximation (DLPNO) and near its basis limit, on B3LYP-D4's structures and vibrations of the lowest forms that a learned potential proposed, at 25 °C. Each species' form was chosen by ωB97M-V, allowing for outer waters, and so needn't be its lowest without them, or in another method. Against 553 binding constants that were measured, or follow from measured constants, ωB97M-V's values with no outer waters were 9.3 powers of ten off on average (185% of their mean size), with a mean error of +9.3. The other methods' average misses were: PBE0-D3(BJ) 10.0, r²SCAN-D4 10.1, LC-ωPBE-D3(BJ) 10.4, CCSD(T) 9.1 (on 188). Between like-charged cases that differ only in the ion or the ligand, the 2741 changes were off by 121% of their measured mean size, and 93% of the 1754 of a power of ten or more had the right sign. Within one oxidation state, the 2708 changes were off by 120% of their measured mean size, and 93% of the 1736 of a power of ten or more had the right sign. The check of ωB97M-V, whose marks were 2 powers of ten, 50% and 85%, was missed."], "members": [{"member": "acetylacetonate, as C₅H₇O₂⁻", "note": "[Sc(H₂O)₇]³⁺ + C₅H₇O₂⁻ ⇌ [Sc(C₅H₇O₂)(H₂O)₅]²⁺ + 2 H₂O.", "ωB97M-V": 21.3, "PBE0-D3(BJ)": 21.7, "r²SCAN-D4": 21.6, "LC-ωPBE-D3(BJ)": 21.9}, {"member": "bromide, as Br⁻", "note": "[Sc(H₂O)₇]³⁺ + Br⁻ ⇌ [ScBr(H₂O)₅]²⁺ + 2 H₂O. Its record lists a doubt.", "ωB97M-V": 5.4, "PBE0-D3(BJ)": 7.2, "r²SCAN-D4": 5.7, "LC-ωPBE-D3(BJ)": 7.4, "CCSD(T)": 7.4}, {"member": "chloride, as Cl⁻", "note": "[Sc(H₂O)₇]³⁺ + Cl⁻ ⇌ [ScCl(H₂O)₅]²⁺ + 2 H₂O.", "ωB97M-V": 9.8, "PBE0-D3(BJ)": 11.4, "r²SCAN-D4": 10.2, "LC-ωPBE-D3(BJ)": 11.6, "CCSD(T)": 11.8}, {"member": "fluoride, as F⁻", "note": "[Sc(H₂O)₇]³⁺ + F⁻ ⇌ [ScF(H₂O)₅]²⁺ + 2 H₂O.", "ωB97M-V": 25.5, "PBE0-D3(BJ)": 26.5, "r²SCAN-D4": 26.4, "LC-ωPBE-D3(BJ)": 26.1, "CCSD(T)": 27.5}, {"member": "glycinate, as C₂H₄NO₂⁻", "note": "[Sc(H₂O)₇]³⁺ + C₂H₄NO₂⁻ ⇌ [Sc(C₂H₅NO₂)(OH)(H₂O)₄]²⁺ + 2 H₂O.", "ωB97M-V": 17.5, "PBE0-D3(BJ)": 18.2, "r²SCAN-D4": 19.2, "LC-ωPBE-D3(BJ)": 18.5, "CCSD(T)": 18.4}, {"member": "nitrate, as NO₃⁻", "note": "[Sc(H₂O)₇]³⁺ + NO₃⁻ ⇌ [Sc(NO₃)(H₂O)₅]²⁺ + 2 H₂O. Its record lists a doubt.", "ωB97M-V": 6.8, "PBE0-D3(BJ)": 7.0, "r²SCAN-D4": 7.5, "LC-ωPBE-D3(BJ)": 7.0, "CCSD(T)": 8.7}, {"member": "peroxide, as HO₂⁻", "note": "[Sc(H₂O)₇]³⁺ + HO₂⁻ ⇌ [Sc(HO₂)(H₂O)₅]²⁺ + 2 H₂O.", "ωB97M-V": 23.3, "PBE0-D3(BJ)": 24.6, "r²SCAN-D4": 25.4, "LC-ωPBE-D3(BJ)": 24.0, "CCSD(T)": 24.9}, {"member": "phosphate, as H₂PO₄⁻", "note": "[Sc(H₂O)₇]³⁺ + H₂PO₄⁻ ⇌ [Sc(H₂PO₄)(H₂O)₅]²⁺ + 2 H₂O.", "ωB97M-V": 11.3, "PBE0-D3(BJ)": 12.9, "r²SCAN-D4": 11.3, "LC-ωPBE-D3(BJ)": 12.9, "CCSD(T)": 12.0}, {"member": "silicate, as H₃SiO₄⁻", "note": "[Sc(H₂O)₇]³⁺ + H₃SiO₄⁻ ⇌ [Sc(H₃SiO₄)(H₂O)₅]²⁺ + 2 H₂O.", "ωB97M-V": 19.6, "PBE0-D3(BJ)": 21.5, "r²SCAN-D4": 20.1, "LC-ωPBE-D3(BJ)": 21.4, "CCSD(T)": 20.6}], "agreement": {"margin": 0.5, "all methods": {"on_each_member's_sign": {"agree": 9, "disagree": 0}, "on_each_pair's_order": {"agree": 33, "disagree": 0, "too_close_to_tell": 3}}, "PBE0-D3(BJ) against ωB97M-V": {"on_each_member's_sign": {"agree": 9, "disagree": 0}, "on_each_pair's_order": {"agree": 34, "disagree": 0, "too_close_to_tell": 2}, "mean_difference": 1.17, "mean_absolute_difference_as_percent_of_the_mean_size": 7.5, "mean_absolute_difference_in_changes_between_members_as_percent_of_their_mean_size": 8.3}, "r²SCAN-D4 against ωB97M-V": {"on_each_member's_sign": {"agree": 9, "disagree": 0}, "on_each_pair's_order": {"agree": 36, "disagree": 0}, "mean_difference": 0.767, "mean_absolute_difference_as_percent_of_the_mean_size": 4.9, "mean_absolute_difference_in_changes_between_members_as_percent_of_their_mean_size": 8.7}, "LC-ωPBE-D3(BJ) against ωB97M-V": {"on_each_member's_sign": {"agree": 9, "disagree": 0}, "on_each_pair's_order": {"agree": 34, "disagree": 0, "too_close_to_tell": 2}, "mean_difference": 1.14, "mean_absolute_difference_as_percent_of_the_mean_size": 7.3, "mean_absolute_difference_in_changes_between_members_as_percent_of_their_mean_size": 8.7}, "CCSD(T) against ωB97M-V": {"on_each_member's_sign": {"agree": 8, "disagree": 0}, "on_each_pair's_order": {"agree": 27, "disagree": 0, "too_close_to_tell": 1}, "mean_difference": 1.51, "mean_absolute_difference_as_percent_of_the_mean_size": 10.2, "mean_absolute_difference_in_changes_between_members_as_percent_of_their_mean_size": 6.9}}}, {"quantity": "the product's shortest bond from the centre to that ligand, in Å", "methods_and_checks": ["B3LYP-D4 in C-PCM water, with no outer waters. Each species' form was chosen by ωB97M-V, allowing for outer waters, and so needn't be its lowest without them, or in another method."], "members": [{"member": "acetylacetonate, as C₅H₇O₂⁻", "note": "In [Sc(C₅H₇O₂)(H₂O)₅]²⁺.", "B3LYP-D4": 2.072}, {"member": "bromide, as Br⁻", "note": "In [ScBr(H₂O)₅]²⁺.", "B3LYP-D4": 2.558}, {"member": "chloride, as Cl⁻", "note": "In [ScCl(H₂O)₅]²⁺.", "B3LYP-D4": 2.382}, {"member": "fluoride, as F⁻", "note": "In [ScF(H₂O)₅]²⁺.", "B3LYP-D4": 1.888}, {"member": "glycinate, as C₂H₄NO₂⁻", "note": "In [Sc(C₂H₅NO₂)(OH)(H₂O)₄]²⁺.", "B3LYP-D4": 2.259}, {"member": "nitrate, as NO₃⁻", "note": "In [Sc(NO₃)(H₂O)₅]²⁺.", "B3LYP-D4": 2.246}, {"member": "peroxide, as HO₂⁻", "note": "In [Sc(HO₂)(H₂O)₅]²⁺.", "B3LYP-D4": 1.994}, {"member": "phosphate, as H₂PO₄⁻", "note": "In [Sc(H₂PO₄)(H₂O)₅]²⁺.", "B3LYP-D4": 2.003}, {"member": "silicate, as H₃SiO₄⁻", "note": "In [Sc(H₃SiO₄)(H₂O)₅]²⁺.", "B3LYP-D4": 1.937}]}]}